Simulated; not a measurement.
{"formula": "MgZn3Se4", "space_group": "P-43m", "property": "a dopant's or impurity's charge states, levels and formation energy", "of": {"defect": "interstitial C"}, "series": ["Guests between the atoms in MgZn3Se4 (P-43m)", "C between the atoms in different crystals"], "results": {"r²SCAN": {"method": {"name": "r²SCAN supercell at one k-point, searched from several starting structures in PBEsol, corrected for its size, and set against HSE06's band edges, with the energies of the states that are stable or nearly so from a larger supercell of 96 atoms", "program": "VASP 6.6.1 for the supercells and the alignment of the band edges, and our DFT code for the host's permittivities, gap in HSE06 and competing phases, with our own scripts for the search, the relaxations and the size correction", "known_error": "As it's run here, against 10 measured levels of interstitials (all in Si or Ge), this method was 0.08 eV off on average, or 7% of the gap (18% at worst), where guessing mid-gap is 27% off. Any that it didn't find in the gap (2) count as at its edge. That passed our mark. The tests of the method as it's run here weren't blind: the calculation, and our rules for which values count, were refined after results on those cases had been seen, though nothing was fitted to them. Formation energies were checked only for 8 interstitial 3d metals in Si, and were 0.43 eV (16%) from measured ones on average, and mostly too low.", "formation_energies": "They are VASP's, all raised by 0.03 eV, which is our DFT code's difference from it on single points at a charge of 0, each with its own elements. That is because VASP's PAW files here are lighter."}, "values": {"host_band_gap_in_HSE06_eV": 2.64, "stable_charges": [2, 1, 0, -1], "transition_levels": [{"charges": "+2/+1", "above_valence_band_eV": 0.5, "below_conduction_band_eV": 2.14}, {"charges": "+1/0", "above_valence_band_eV": 1.21, "below_conduction_band_eV": 1.43}, {"charges": "0/-1", "above_valence_band_eV": 2.03, "below_conduction_band_eV": 0.6}], "formation_energy_with_fermi_level_at_valence_band_top_eV": {"+4": 3.99, "+3": 3.93, "+2": 3.62, "+1": 4.11, "0": 5.32, "-1": 7.36, "-2": 10.12}, "formation_energy_with_fermi_level_in_mid_gap_eV": 5.32, "growth_for_these_energies": {"favours_the_defect": "most", "chemical_potentials_from_elements_at_0_K_eV": {"C": 0.0}, "in_equilibrium_with": ["elemental C"]}, "unpaired_electrons": {"+2": 0, "+1": 1, "0": 2, "-1": 1}, "capture_of_a_carrier": {"charge_before": 1, "captures": "electron", "zero_phonon_line_eV": 1.43, "relaxation_energy_eV": 2.08, "mean_phonon_energy_meV": null, "huang_rhys_factor": null, "classical_barrier_to_nonradiative_capture_eV": null, "emission_peak_if_radiative_eV": null, "emission_width_at_300_K_eV": null}}, "bader_charges": {"method": "Bader's partition of r²SCAN's density in our DFT code, on VASP's structures and spins, in units of e. They are usually much smaller than formal charges.", "by_the_cell's_charge": {"+2": {"guest": -0.63, "nearest_neighbours": [{"element": "Zn", "count": 1, "mean_charge": 0.86, "in_the_perfect_crystal": 0.84}, {"element": "Se", "count": 2, "mean_charge": -0.31, "in_the_perfect_crystal": -1.04}]}, "+1": {"guest": -0.69, "nearest_neighbours": [{"element": "Zn", "count": 1, "mean_charge": 0.85, "in_the_perfect_crystal": 0.84}, {"element": "Se", "count": 2, "mean_charge": -0.47, "in_the_perfect_crystal": -1.04}]}, "0": {"guest": -0.94, "nearest_neighbours": [{"element": "Mg", "count": 1, "mean_charge": 1.66, "in_the_perfect_crystal": 1.64}, {"element": "Zn", "count": 1, "mean_charge": 0.89, "in_the_perfect_crystal": 0.84}, {"element": "Se", "count": 1, "mean_charge": -0.27, "in_the_perfect_crystal": -1.04}]}, "−1": {"guest": -1.16, "nearest_neighbours": [{"element": "Mg", "count": 1, "mean_charge": 1.66, "in_the_perfect_crystal": 1.64}, {"element": "Zn", "count": 2, "mean_charge": 0.85, "in_the_perfect_crystal": 0.84}, {"element": "Se", "count": 1, "mean_charge": -0.45, "in_the_perfect_crystal": -1.04}]}}}, "second_code": {"method": "Our DFT code repeated the stable states in r²SCAN as single points on VASP's structures and spins, with its own PAW files and its own energies of the elements. It then searched each for a lower electronic state, with the spin free and the atoms held. The structures, the band edges, any change in a larger supercell and any hydrogen-like estimate are taken from the first calculation, so those aren't checked.", "levels_above_valence_band": {"(+2/+1)": {"VASP_eV": 0.5, "dft_eV": 0.52, "difference_as_percent_of_the_gap": 0.9}, "(+1/0)": {"VASP_eV": 1.21, "dft_eV": 1.23, "difference_as_percent_of_the_gap": 0.8}, "(0/−1)": {"VASP_eV": 2.03, "dft_eV": 2.02, "difference_as_percent_of_the_gap": -0.6}}, "formation_energy_from_the_elements_in_mid_gap": {"VASP_eV": 5.3, "dft_eV": 5.32, "difference_as_percent": 0.5}, "search_by_charge": {"+2": "It found no state more than 0.05 eV lower.", "+1": "It found no state more than 0.05 eV lower.", "0": "It found no state more than 0.05 eV lower.", "−1": "It found no state more than 0.05 eV lower."}}, "g0w0": {"method": "Our DFT code ran G₀W₀ from r²SCAN, without spin–orbit coupling, on the host's own cell, with a k-mesh of 3×3×3, and on the defect's closed shells, with the supercell's 48 sites and one k-point. A closed shell's quasiparticle gives the level with the atoms held, and our own code corrects that for the cell's size, taking its charge as a point. VASP's energy of the relaxation that follows is added where an electron leaves, and subtracted where one arrives. A level that takes several electrons at once is the mean of its steps. These levels weren't converged in the cell's size or checked against measurements, and a d or f level can depend strongly on the functional from which G₀W₀ starts.", "host's_gap_eV": 3.07, "levels": {"(+2/+1)": {"r²SCAN's_level_as_percent_of_HSE06's_gap": 19, "G₀W₀'s_level_above_its_valence_band_eV": 0.86, "as_percent_of_its_gap": 28, "steps": [{"from_charge": 2, "to_charge": 1, "G₀W₀'s_level_with_the_atoms_held_eV": 1.19, "r²SCAN's_relaxation_energy_eV": 0.35, "change_in_a_larger_supercell_eV": 0.02}]}}}}, "HSE06": {"method": {"name": "HSE06 supercell at one k-point, with the atoms relaxed from where r²SCAN left them after a search in PBEsol, and corrected for its size, with r²SCAN's changes of energy in a larger supercell of 96 atoms", "program": "Our DFT code, after the semilocal runs in VASP 6.6.1, with our own scripts for the search, the relaxations and the size correction", "known_error": "As it's run here, against 9 measured levels of interstitials (all in Si or Ge), this method was 0.13 eV off on average, or 12% of the gap (28% at worst), where guessing mid-gap is 26% off. Any that it didn't find in the gap (2) count as at its edge. That missed our pass mark, since it lacked over a fifth of the levels. It gave no value for 1 more. The tests of the method as it's run here weren't blind: the calculation, and our rules for which values count, were refined after results on those cases had been seen, though nothing was fitted to them."}, "values": {"host_band_gap_eV": 2.64, "stable_charges": [2, 1, 0, -1], "transition_levels": [{"charges": "+2/+1", "above_valence_band_eV": 0.49, "below_conduction_band_eV": 2.15}, {"charges": "+1/0", "above_valence_band_eV": 1.37, "below_conduction_band_eV": 1.27}, {"charges": "0/-1", "above_valence_band_eV": 2.01, "below_conduction_band_eV": 0.63}], "capture_of_a_carrier": {"charge_before": 0, "captures": "hole", "zero_phonon_line_eV": 1.37, "relaxation_energy_eV": 0.74, "mean_phonon_energy_meV": null, "huang_rhys_factor": null, "classical_barrier_to_nonradiative_capture_eV": null, "emission_peak_if_radiative_eV": 0.63, "emission_width_at_300_K_eV": null}}}, "DD-RSH-CAM": {"method": {"name": "DD-RSH-CAM supercell at one k-point, with the atoms relaxed from where r²SCAN left them after a search in PBEsol, and corrected for its size, with r²SCAN's changes of energy in a larger supercell of 96 atoms", "program": "Our DFT code, after the semilocal runs in VASP 6.6.1, with our own scripts for the search, the relaxations and the size correction", "known_error": "As it's run here, against 9 measured levels of interstitials (all in Si or Ge), this method was 0.23 eV off on average, or 20% of the gap (54% at worst), and mostly too high, where guessing mid-gap is 26% off. Any that it didn't find in the gap (2) count as at its edge. That missed our pass mark, since it lacked over a fifth of the levels. It gave no value for 1 more. The tests of the method as it's run here weren't blind: the calculation, and our rules for which values count, were refined after results on those cases had been seen, though nothing was fitted to them."}, "values": {"host_band_gap_eV": 3.37, "stable_charges": [4, 3, 2, 1, 0, -1, -2], "transition_levels": [{"charges": "+4/+3", "above_valence_band_eV": 0.26, "below_conduction_band_eV": 3.11}, {"charges": "+3/+2", "above_valence_band_eV": 0.39, "below_conduction_band_eV": 2.98}, {"charges": "+2/+1", "above_valence_band_eV": 0.78, "below_conduction_band_eV": 2.6}, {"charges": "+1/0", "above_valence_band_eV": 1.65, "below_conduction_band_eV": 1.72}, {"charges": "0/-1", "above_valence_band_eV": 2.52, "below_conduction_band_eV": 0.85}, {"charges": "-1/-2", "above_valence_band_eV": 3.18, "below_conduction_band_eV": 0.19}], "capture_of_a_carrier": {"charge_before": 1, "captures": "electron", "zero_phonon_line_eV": 1.72, "relaxation_energy_eV": 2.2, "mean_phonon_energy_meV": null, "huang_rhys_factor": null, "classical_barrier_to_nonradiative_capture_eV": null, "emission_peak_if_radiative_eV": null, "emission_width_at_300_K_eV": null}}}}, "agreement": "The functionals r²SCAN, HSE06 and DD-RSH-CAM agree that this defect can turn positive (a donor level) or negative (an acceptor level), but not on its charges: in r²SCAN and HSE06 it is stable at a charge of +2, +1, 0 and −1; in DD-RSH-CAM at +4, +3, +2, +1, 0, −1 and −2. A level counts here however deep it is, and needn't dope the crystal. Of the levels that can be compared, (+1/0) differs most: r²SCAN, HSE06 and DD-RSH-CAM put it 46%, 52% and 49% of the way up their gaps, and differ by 6% of the gap. These results aren't independent: the hybrids start from r²SCAN's structures and spins, or from each other's, and try no other charge, and r²SCAN takes HSE06's band edges.", "formation_energy_from_the_elements_in_mid_gap": {"about": "The guest comes from its element at 0 K, and any atom that it replaces returns to its own, so no compound limits their chemical potentials. The Fermi level is in the middle of HSE06's gap, and each method has its own lowest charge there. The elements have r²SCAN's structures and magnetic orders in each method, but for weak moments and moves worth under 0.05 eV, and any change that r²SCAN found in a larger supercell is added in each. Unless it's noted otherwise, the r²SCAN and rev-vdW-DF2 values are VASP's, shifted by our DFT code's difference from it on single points in r²SCAN. The HSE06 value comes from the same code and supercells as its levels, with no dispersion forces. The rev-vdW-DF2 value comes from single points in VASP on r²SCAN's structures and spins, at each charge within 0.5 eV of the lowest in r²SCAN. HSE06's and rev-vdW-DF2's formation energies haven't been checked against measurements. The charge in mid-gap is 0 in r²SCAN, +1 in HSE06, +1 in rev-vdW-DF2.", "r²SCAN": {"program": "VASP, shifted towards our DFT code", "charge": 0, "energy_eV": 5.32}, "HSE06": {"program": "our DFT code", "charge": 1, "energy_eV": 5.56, "by_charge_with_fermi_level_at_valence_band_top_eV": {"+2": 3.75, "+1": 4.25, "0": 5.61, "−1": 7.62}}, "rev-vdW-DF2": {"program": "VASP, shifted towards our DFT code", "charge": 1, "energy_eV": 5.36}, "agreement": {"on_the_sign": "they agree", "spread_eV": 0.24, "spread_as_percent_of_the_mean_size": 4}}, "explaining_quantities": {"about": "These are for the first supercell, and the charges that came out stable, except those whose energy is only an estimate. Each functional relaxes from the last one's structure, and stops once it's predicted to gain under 8 meV more (16 in r²SCAN, after its first step), so distances may be a few hundredths of an Å off its own minimum, or still the last one's. One k-point can split bonds that should be equal, by as much as 6% for a soft centre in a narrow gap, and so a splitting of that size doesn't show a real distortion. A guest's move off its site may be false too. Orbitals are Kohn–Sham ones at the supercell's one k-point, which misses the band edges, and count from that functional's own valence-band top with no correction for the cell's charge, so they aren't transition levels. The nearest atoms needn't all be bonded.", "host_band_edges_on_r²SCAN's_structure_with_the_mean_potentials_aligned": {"r²SCAN": {"valence_band_top_eV": 0.0, "conduction_band_bottom_eV": 2.13}, "HSE06": {"valence_band_top_eV": -0.35, "conduction_band_bottom_eV": 2.29}}, "host_static_permittivity_in_r²SCAN_principal_values": [8.8, 8.8, 8.8], "r²SCAN": {"moments_and_shares": "within VASP's atomic spheres", "by_charge": {"+2": {"nearest_atoms_Å": {"Se": [1.88, 1.88, 3.51], "Zn": [1.93]}, "largest_move_of_a_host_atom_Å": 0.98, "the_cell's_moment_μB": 0, "highest_filled_orbital": {"eV": -0.18, "percent_on_the_guest": 14}, "lowest_empty_orbital": {"eV": 0.92, "percent_on_the_guest": 42}}, "+1": {"no_atom_moved_in_this_functional": true, "nearest_atoms_Å": {"Zn": [1.91], "Se": [1.92, 1.92, 3.55]}, "largest_move_of_a_host_atom_Å": 0.93, "the_cell's_moment_μB": 1, "moment_on_the_guest_μB": 0.42, "highest_filled_orbital": {"eV": 0.55, "percent_on_the_guest": 38}, "lowest_empty_orbital": {"eV": 2.42, "percent_on_the_guest": 44}}, "0": {"nearest_atoms_Å": {"Se": [1.83, 3.46], "Zn": [1.95], "Mg": [2.19]}, "largest_move_of_a_host_atom_Å": 0.83, "the_cell's_moment_μB": 2, "moment_on_the_guest_μB": 0.69, "highest_filled_orbital": {"eV": 0.8, "percent_on_the_guest": 44}, "lowest_empty_orbital": {"eV": 1.96, "percent_on_the_guest": 33}}, "-1": {"nearest_atoms_Å": {"Se": [1.9], "Zn": [1.97, 1.99], "Mg": [2.3]}, "largest_move_of_a_host_atom_Å": 1.32, "the_cell's_moment_μB": 1, "moment_on_the_guest_μB": 0.31, "highest_filled_orbital": {"eV": 0.97, "percent_on_the_guest": 19}, "lowest_empty_orbital": {"eV": 2.28, "percent_on_the_guest": 36}}}}, "HSE06": {"moments_and_shares": "Hirshfeld's and Voronoi's, in our DFT code", "by_charge": {"+2": {"nearest_atoms_Å": {"Se": [1.86, 1.86, 3.52], "Zn": [1.94]}, "largest_move_of_a_host_atom_Å": 0.99, "the_cell's_moment_μB": 0, "highest_filled_orbital": {"eV": -0.23, "percent_on_the_guest": 14}, "lowest_empty_orbital": {"eV": 1.51, "percent_on_the_guest": 45}}, "+1": {"nearest_atoms_Å": {"Se": [1.92, 1.92, 3.53], "Zn": [1.92]}, "largest_move_of_a_host_atom_Å": 0.95, "the_cell's_moment_μB": 1, "moment_on_the_guest_μB": 0.61, "highest_filled_orbital": {"eV": 0.57, "percent_on_the_guest": 39}, "lowest_empty_orbital": {"eV": 2.94, "percent_on_the_guest": 50}}, "0": {"nearest_atoms_Å": {"Se": [1.82, 3.47], "Zn": [1.96], "Mg": [2.19]}, "largest_move_of_a_host_atom_Å": 0.83, "the_cell's_moment_μB": 2, "moment_on_the_guest_μB": 1.06, "highest_filled_orbital": {"eV": 0.78, "percent_on_the_guest": 46}, "lowest_empty_orbital": {"eV": 2.62, "percent_on_the_guest": 36}}, "-1": {"nearest_atoms_Å": {"Se": [1.89], "Zn": [1.98, 1.99], "Mg": [2.31]}, "largest_move_of_a_host_atom_Å": 1.33, "the_cell's_moment_μB": 1, "moment_on_the_guest_μB": 0.47, "highest_filled_orbital": {"eV": 1.02, "percent_on_the_guest": 23}, "lowest_empty_orbital": {"eV": 2.89, "percent_on_the_guest": 38}}}}, "DD-RSH-CAM": {"moments_and_shares": "Hirshfeld's and Voronoi's, in our DFT code", "by_charge": {"+4": {"nearest_atoms_Å": {"Se": [1.85, 1.87, 1.88], "Mg": [2.97]}, "largest_move_of_a_host_atom_Å": 2.26, "the_cell's_moment_μB": 0, "highest_filled_orbital": {"eV": -0.36, "percent_on_the_guest": 0}, "lowest_empty_orbital": {"eV": 2.21, "percent_on_the_guest": 39}}, "+3": {"nearest_atoms_Å": {"Se": [1.89, 1.92, 1.92], "Mg": [2.88]}, "largest_move_of_a_host_atom_Å": 2.19, "the_cell's_moment_μB": 1, "moment_on_the_guest_μB": 0.59, "highest_filled_orbital": {"eV": 0.58, "percent_on_the_guest": 32}, "lowest_empty_orbital": {"eV": 3.45, "percent_on_the_guest": 43}}, "+2": {"nearest_atoms_Å": {"Se": [1.85, 1.85, 3.51], "Zn": [1.97]}, "largest_move_of_a_host_atom_Å": 1.04, "the_cell's_moment_μB": 0, "highest_filled_orbital": {"eV": -0.2, "percent_on_the_guest": 14}, "lowest_empty_orbital": {"eV": 2.16, "percent_on_the_guest": 45}}, "+1": {"nearest_atoms_Å": {"Se": [1.92, 1.92, 3.52], "Zn": [1.93]}, "largest_move_of_a_host_atom_Å": 0.98, "the_cell's_moment_μB": 1, "moment_on_the_guest_μB": 0.64, "highest_filled_orbital": {"eV": 0.56, "percent_on_the_guest": 37}, "lowest_empty_orbital": {"eV": 3.68, "percent_on_the_guest": 49}}, "0": {"nearest_atoms_Å": {"Se": [1.82, 3.47], "Zn": [1.97], "Mg": [2.19]}, "largest_move_of_a_host_atom_Å": 0.83, "the_cell's_moment_μB": 2, "moment_on_the_guest_μB": 1.11, "highest_filled_orbital": {"eV": 0.74, "percent_on_the_guest": 44}, "lowest_empty_orbital": {"eV": 3.35, "percent_on_the_guest": 37}}, "-1": {"nearest_atoms_Å": {"Se": [1.89], "Zn": [1.99, 2.0], "Mg": [2.31]}, "largest_move_of_a_host_atom_Å": 1.32, "the_cell's_moment_μB": 1, "moment_on_the_guest_μB": 0.49, "highest_filled_orbital": {"eV": 1.2, "percent_on_the_guest": 24}, "lowest_empty_orbital": {"eV": 3.61, "percent_on_the_guest": 38}}, "-2": {"nearest_atoms_Å": {"Zn": [1.95, 1.95], "Se": [1.98], "Mg": [2.09]}, "largest_move_of_a_host_atom_Å": 1.46, "the_cell's_moment_μB": 0, "highest_filled_orbital": {"eV": 1.77, "percent_on_the_guest": 34}, "lowest_empty_orbital": {"eV": 4.77, "percent_on_the_guest": 1}}}}}, "structure": {"host": {"relaxed_in": "r²SCAN", "relaxed_by": "our DFT code", "cell": {"a": 5.738}, "sites": [["Mg", "1a", 0, 0, 0], ["Zn", "3c", 0, 0.5, 0.5], ["Se", "4e", 0.2562, 0.2562, 0.2562]], "starting_structure": "an ordered model of a disordered alloy, made by putting other elements into a structure from the Materials Project or the Crystallography Open Database and relaxing it with the learned potential PET-OMat"}, "defect_in_r²SCAN": {"supercell_vectors_Å": [[-5.738, -5.738, 5.738], [-5.738, 5.738, 5.738], [-5.738, 0.0, -11.475]], "the_16_nearest_atoms_from_the_guest_by_charge_Å": {"+2": [["Se", 0.81, -1.21, -1.18], ["Se", 0.85, 1.19, 1.18], ["Zn", -1.93, 0.01, 0.01], ["Se", -2.76, -1.52, 1.55], ["Se", -2.81, 1.54, -1.49], ["Zn", 2.15, 0.18, -2.99], ["Zn", 2.16, 3.01, -0.22], ["Zn", 2.2, -0.19, 3.0], ["Zn", 2.22, -3.02, 0.13], ["Mg", -1.02, -2.73, -2.7], ["Mg", -0.89, 2.75, 2.73], ["Mg", -0.87, -2.77, 2.75], ["Se", 3.5, -1.44, 1.4], ["Se", 3.51, 1.44, -1.46], ["Mg", -1.04, 2.84, -2.82], ["Se", 0.42, 1.32, -4.23]], "+1": [["Zn", -1.91, 0.02, 0.0], ["Se", 0.81, -1.23, -1.23], ["Se", 0.86, 1.23, 1.21], ["Se", -2.82, -1.53, 1.52], ["Se", -2.86, 1.55, -1.52], ["Zn", 2.08, 0.1, -2.93], ["Zn", 2.08, 2.94, -0.17], ["Zn", 2.11, -0.11, 2.92], ["Zn", 2.13, -2.95, 0.04], ["Mg", -1.01, -2.68, -2.68], ["Mg", -0.87, 2.73, 2.69], ["Mg", -0.89, -2.74, 2.71], ["Se", 3.47, -1.44, 1.38], ["Se", 3.49, 1.47, -1.51], ["Mg", -1.05, 2.83, -2.8], ["Se", 0.4, 1.32, -4.24]], "0": [["Se", 0.42, -1.74, -0.38], ["Zn", -1.25, 0.74, 1.3], ["Mg", 1.5, 0.6, -1.48], ["Se", -2.76, 2.08, -0.09], ["Se", 0.15, 2.08, 2.8], ["Zn", -1.41, -2.7, -1.76], ["Zn", 1.81, -2.68, 1.44], ["Se", 0.12, 2.0, -3.07], ["Se", 3.1, 1.99, -0.09], ["Se", -2.56, -0.98, 2.61], ["Zn", -1.29, 3.37, -1.57], ["Zn", 1.62, 3.36, 1.31], ["Se", -2.65, -1.02, -3.02], ["Se", 3.07, -1.02, 2.69], ["Se", 3.01, -0.93, -2.97], ["Mg", -4.09, 0.48, -1.53]], "-1": [["Se", 1.2, -1.46, 0.2], ["Zn", -1.1, 0.74, 1.47], ["Zn", 1.22, 1.0, -1.2], ["Mg", -1.06, -1.76, -1.03], ["Se", -2.73, 2.3, 0.35], ["Se", 2.9, 2.2, 0.36], ["Se", 0.14, 2.45, -2.8], ["Se", -2.68, -0.55, -2.59], ["Zn", 1.84, -2.49, 2.19], ["Se", 0.09, 2.22, 3.17], ["Se", 2.94, -0.42, -2.62], ["Se", -2.62, -0.55, 3.08], ["Mg", -1.27, 3.75, -1.12], ["Zn", -4.05, 0.88, -1.12], ["Se", -2.61, -3.4, 0.27], ["Zn", -1.28, 0.86, -4.03]]}}}, "notes": {"on all the methods": ["Charges from +4 to −2 were calculated, in a supercell of 48 atoms whose images lie 9.9 Å apart. There, at one mean-value k-point, away from Γ, VASP relaxed 260 defect structures with PBEsol, and then, with r²SCAN, the best at each charge that the defect held. A relaxation stops, often at its first step in the second functional, once it is predicted to gain under 4 meV more in the first or 8 meV in the second (16 after its first step), and that gain is counted. One that runs out of steps may have up to 50 meV left. The size correction (after Kumagai and Oba) uses a static permittivity of 8.8. Of the structures in PBEsol, 168 began from random places, at charges of +4, +3, +2, +1, 0, −1 and −2, and 24 of these came to no usable end. An earlier best structure at each such charge was also relaxed further in PBEsol, towards a tolerance of 0.2 meV. Where PBEsol left other forms near the best there, the lowest few were relaxed in r²SCAN too. Last, ten in PBEsol began from the best structure of a nearby charge. That stage, with its finds carried to nearby charges, lowered the first supercell's own state by 0.28 eV at 0 and 0.11 eV at −2.", "Only its likeliest places and some random ones were calculated, so a lower one may have been missed.", "A guest that takes a host atom's site, and leaves that atom between the others, can count as this defect too, but the search often misses such forms. The values aren't compared with those of the two as separate defects, which may cost less.", "Only the nearest neighbours are listed, so longer bonds may be left out.", "Every value leaves out spin–orbit coupling, which in r²SCAN narrows the host's gap by 0.12 eV (6%).", "The host was relaxed with its symmetry kept. On a coarser k-mesh that both codes took, VASP's gap with the supercell's PAW files differs from our DFT code's in HSE06 by −0.017 eV (−0.7%), and in DD-RSH-CAM by −0.040 eV (−1.2%).", "DD-RSH-CAM's share of exact exchange comes from the electronic permittivity in r²SCAN, and wasn't made self-consistent. Fitted to the screening in the random-phase approximation on r²SCAN's bands, its inverse range is 1.21 Å⁻¹.", "The search can still miss a lower structure. In 91 settled defects of a random sample, twelve further random starting structures at each charge that they held lowered the least energy at some Fermi level by over 0.1 eV in 11, in r²SCAN's first supercell. The median of those falls was 0.4 eV (17% of the gap), and the largest 1.9 eV. Counting unstable charges too, 27 of 424 states fell by over 0.1 eV. This record's search had one more round than was tested there, and how often that still misses a structure wasn't measured.", "At a charge of 0 and −2, the search's last stage replaced its earlier state, for a gain of under 0.5 eV. That earlier state could still be the lower in a larger supercell or a hybrid.", "To scale any error here, 0.1 eV is 3.8% of this crystal's gap in HSE06. The tests and other runs of ours that the methods' notes cite mostly used earlier builds of the programs."], "on r²SCAN": ["Aligned by the mean electrostatic potential, HSE06's valence-band top lies 0.35 eV below r²SCAN's, and its conduction-band bottom 0.17 eV above r²SCAN's, whose gap is 2.13 eV with the supercell's settings. Unless it is said below, a deep level stays put while those edges move, so its depth changes by that edge's shift.", "With r²SCAN, VASP also relaxed the states that are stable or nearly so in a larger supercell, of 96 atoms whose images lie 14.1 Å apart, and corrected them likewise. That changed their energies by +0.30 eV at +4, +0.29 eV at +3, −0.05 eV at +2, −0.03 eV at +1, −0.01 eV at 0, 0.00 eV at −1 and +0.06 eV at −2. The results include those changes, while the structures and the relaxation that follows a capture are the first cell's. Any other charge takes the change of the nearest one that was repeated. Counting from the valence-band top, the first cell alone gave (+3/+2) at 0.03 eV; (+2/+1) at 0.48 eV; (+1/0) at 1.19 eV; (0/−1) at 2.03 eV.", "At a charge of +2, it has 2 Se at 1.88 Å and 1 Zn at 1.93 Å, and one Zn atom has moved 1.0 Å away from it. At a charge of +1, with one unpaired electron and 77% of the atoms' spin on one C, it has 1 Zn at 1.91 Å and 2 Se at 1.92 Å, and one Zn atom has moved 0.9 Å away from it. At a charge of 0, with two unpaired electrons and 60% of the atoms' spin on one C, it has 1 Se at 1.83 Å, 1 Zn at 1.95 Å and 1 Mg at 2.19 Å, and one Se atom has moved 0.8 Å away from it. At a charge of −1, with one unpaired electron and 55% of the atoms' spin on one C, it has 1 Se at 1.90 Å, 2 Zn at 1.98 Å and 1 Mg at 2.30 Å, and one Se atom has moved 1.3 Å away from it.", "At a charge of +4 it or the atoms near it can rearrange, but the best such structure that was found misses being stable by 0.37 eV where it comes nearest: it has 3 Se at 1.89 Å, and one Mg atom has moved 2.2 Å away from it.", "At a charge of +1 the defect can capture an electron from the conduction-band bottom, which frees 1.43 eV. The atoms then rearrange, by 13.5 amu^½ Å in mass-weighted distance, and give 2.08 eV to phonons, which is more than that, so it gives off no light. Of that relaxation, 0.10 eV is the correction for the cell's size, mostly for the ions' polarisation beyond it. The motion and its forces are only those within the cell. An atom moves by 1.5 Å or more, even to the nearest copy of the final structure. Any error in HSE06's gap passes into these energies. So this capture's relaxation probably includes a step from one well to another, which one pair of parabolas doesn't describe, and no phonon energy, Huang–Rhys factor, barrier or width is given. The two charges' structures weren't found in matching places and orientations, and copies that are alike in the crystal can differ in energy in this supercell at its one k-point. So the final state was relaxed again from its copy nearest the initial structure, and ended 0.06 eV higher. The relaxation above is to the state as first found, and is unsure by at least that difference, which is 3% of it. In our tests of an earlier version of this method in GaN, emission peaks were 0.15 to 0.9 eV too low, or 4 to 26% of its gap.", "The size correction reaches 2.5 eV in the first supercell, so the energy at a charge of +4 is less sure. HSE06 often makes so wide a gap too narrow, by a few tenths of an eV or, in the widest, by over 2 eV, so levels may lie further from one edge or both than is given, and one just inside the true gap may be missed. The edges' error also passes into the formation energies of charged states, and of those with a shallow or localised carrier.", "The chemical potentials rest on energies at 0 K in r²SCAN, by our DFT code, of the elements, the host and any competing phases, each relaxed within its symmetry and searched for lower magnetic states in small cells. Those phases were picked from lists of known and predicted crystals by earlier calculations and learned potentials' estimates, so one may have been missed. Unmeasured cells that seem to be only the host with a little of the guest weren't counted."], "on HSE06": ["Our DFT code then relaxed the perfect cell and eight of the defect's structures in HSE06, on the same lattice. The perfect cell's atoms moved by up to 0.01 Å, which gained 0.00 eV, and the defect's structures were given the same moves beforehand. The valence-band top and the gap of 2.64 eV are HSE06's by our DFT code for the crystal's own cell, whose atoms were relaxed likewise, but on a k-mesh and with its symmetry kept. That hardly changed the gap.", "At each structure's end our DFT code searched for a lower electronic state, with the net spin free. The atoms were held in that search, so it can miss a state that is lower only once they have moved. For the states that count it found none more than 0.03 eV lower.", "With r²SCAN, VASP also relaxed the states that are stable or nearly so in a larger supercell, of 96 atoms whose images lie 14.1 Å apart, and corrected them likewise. That changed their energies by +0.30 eV at +4, +0.29 eV at +3, −0.05 eV at +2, −0.03 eV at +1, −0.01 eV at 0, 0.00 eV at −1 and +0.06 eV at −2. HSE06 wasn't run in that cell, and its energies at those charges are given the same changes. Any other charge takes the change of the nearest one that was repeated.", "As the Fermi level rises through the gap, the defect's charge goes from +2 to +1, then 0, then −1. (+2/+1) lies 0.49 eV above the valence-band top and 2.15 eV below the conduction-band bottom. (+1/0) lies 1.37 eV above the valence-band top and 1.27 eV below the conduction-band bottom. (0/−1) lies 2.01 eV above the valence-band top and 0.63 eV below the conduction-band bottom.", "Counting from the valence-band top, the study from r²SCAN's energies, in the same gap, has (+2/+1) at 0.50 eV; (+1/0) at 1.21 eV; (0/−1) at 2.03 eV.", "At a charge of +2, it has 2 Se at 1.86 Å and 1 Zn at 1.94 Å, and one Zn atom has moved 1.0 Å away from it. At a charge of +1, with one unpaired electron and 61% of the atoms' spin on one C, it has 1 Zn at 1.92 Å and 2 Se at 1.92 Å, and one Zn atom has moved 1.0 Å away from it. At a charge of 0, with two unpaired electrons and 53% of the atoms' spin on one C, it has 1 Se at 1.82 Å, 1 Zn at 1.96 Å and 1 Mg at 2.19 Å, and one Se atom has moved 0.8 Å away from it. At a charge of −1, with one unpaired electron and 69% of the atoms' spin on one C and one Se, it has 1 Se at 1.89 Å and 2 Zn at 1.99 Å, and one Se atom has moved 1.3 Å away from it.", "At a charge of +4 it can rearrange, but the best such structure that was found misses being stable by 0.12 eV where it comes nearest: it has 3 Se at 1.86 to 1.89 Å, and one Mg atom has moved 2.2 Å away from it.", "The defect's own relaxation in HSE06 gained 0.02 eV at +4, 0.01 eV at +3, 0.02 eV at +2, 0.01 eV at +1, 0.01 eV at 0, 0.01 eV at −1 and 0.01 eV at −2.", "At a charge of 0 the defect can capture a hole from the valence-band top, which frees 1.37 eV. The atoms then rearrange, by 13.7 amu^½ Å in mass-weighted distance, and give 0.74 eV to phonons, so the emission peaks at 0.63 eV. Of that relaxation, 0.09 eV is the correction for the cell's size, mostly for the ions' polarisation beyond it. The motion and its forces are only those within the cell. An atom moves by 1.5 Å or more, even to the nearest copy of the final structure. Any error in HSE06's gap passes into these energies. So this capture's relaxation probably includes a step from one well to another, which one pair of parabolas doesn't describe, and no phonon energy, Huang–Rhys factor, barrier or width is given. This hybrid's light, as it's calculated here, wasn't checked against measurement.", "HSE06 often makes so wide a gap too narrow, by a few tenths of an eV or, in the widest, by over 2 eV, so levels may lie further from one edge or both than is given, and one just inside the true gap may be missed.", "The search can miss holes that are trapped on separate anions, and the hybrid was given a further start for them only where its notes say so, on one choice of atoms. So a state with several holes may lie lower than any here, by some tenths of an eV or more, which would move or add levels on the valence band's side."], "on DD-RSH-CAM": ["Our DFT code then relaxed the perfect cell and eight of the defect's structures in DD-RSH-CAM, on the same lattice. The perfect cell's atoms moved by up to 0.02 Å, which gained 0.03 eV, and the defect's structures were given the same moves beforehand. The valence-band top and the gap of 3.37 eV are DD-RSH-CAM's by our DFT code for the crystal's own cell, whose atoms were relaxed likewise, but on a k-mesh and with its symmetry kept. That widened the gap by 0.01 eV. DD-RSH-CAM's share of exact exchange falls from 100% at short range to 17% at long range, which is the inverse of the crystal's electronic permittivity, and is half way between at 0.4 Å.", "At each structure's end our DFT code searched for a lower electronic state, with the net spin free. The atoms were held in that search, so it can miss a state that is lower only once they have moved. For the states that count it found none more than 0.03 eV lower.", "With r²SCAN, VASP also relaxed the states that are stable or nearly so in a larger supercell, of 96 atoms whose images lie 14.1 Å apart, and corrected them likewise. That changed their energies by +0.30 eV at +4, +0.29 eV at +3, −0.05 eV at +2, −0.03 eV at +1, −0.01 eV at 0, 0.00 eV at −1 and +0.06 eV at −2. DD-RSH-CAM wasn't run in that cell, and its energies at those charges are given the same changes. Any other charge takes the change of the nearest one that was repeated.", "As the Fermi level rises through the gap, the defect's charge goes from +4 to +3, then +2, then +1, then 0, then −1, then −2. (+4/+3) lies 0.26 eV above the valence-band top and 3.11 eV below the conduction-band bottom. (+3/+2) lies 0.39 eV above the valence-band top and 2.98 eV below the conduction-band bottom. (+2/+1) lies 0.78 eV above the valence-band top and 2.60 eV below the conduction-band bottom. (+1/0) lies 1.65 eV above the valence-band top and 1.72 eV below the conduction-band bottom. (0/−1) lies 2.52 eV above the valence-band top and 0.85 eV below the conduction-band bottom. (−1/−2) lies 3.18 eV above the valence-band top and 0.19 eV below the conduction-band bottom.", "Counting from the valence-band top, the study from r²SCAN's energies, in HSE06's gap of 2.6 eV, has (+2/+1) at 0.50 eV; (+1/0) at 1.21 eV; (0/−1) at 2.03 eV. That puts (+2/+1) 2.14 eV, (+1/0) 1.43 eV and (0/−1) 0.61 eV below HSE06's conduction-band bottom.", "At a charge of +2, it has 2 Se at 1.85 Å and 1 Zn at 1.97 Å, and one Zn atom has moved 1.0 Å away from it. At a charge of +3, with one unpaired electron and 59% of the atoms' spin on one C, it has 3 Se at 1.89 to 1.92 Å, and one Mg atom has moved 2.2 Å away from it. At a charge of +1, with one unpaired electron and 64% of the atoms' spin on one C, it has 2 Se at 1.92 Å and 1 Zn at 1.93 Å, and one Zn atom has moved 1.0 Å away from it. At a charge of +4, it has 3 Se at 1.85 to 1.88 Å, and one Mg atom has moved 2.3 Å away from it. At a charge of 0, with two unpaired electrons and 55% of the atoms' spin on one C, it has 1 Se at 1.82 Å, 1 Zn at 1.97 Å and 1 Mg at 2.19 Å, and one Se atom has moved 0.8 Å away from it.", "The defect's own relaxation in DD-RSH-CAM gained 0.04 eV at +4, 0.03 eV at +3, 0.05 eV at +2, 0.02 eV at +1, 0.02 eV at 0, 0.02 eV at −1 and 0.03 eV at −2.", "At a charge of +1 the defect can capture an electron from the conduction-band bottom, which frees 1.72 eV. The atoms then rearrange, by 13.9 amu^½ Å in mass-weighted distance, and give 2.20 eV to phonons, which is more than that, so it gives off no light. Of that relaxation, 0.10 eV is the correction for the cell's size, mostly for the ions' polarisation beyond it. The motion and its forces are only those within the cell. An atom moves by 1.5 Å or more, even to the nearest copy of the final structure. Any error in DD-RSH-CAM's gap passes into these energies. So this capture's relaxation probably includes a step from one well to another, which one pair of parabolas doesn't describe, and no phonon energy, Huang–Rhys factor, barrier or width is given. This hybrid's light, as it's calculated here, wasn't checked against measurement.", "That near the valence-band top, and at so high a charge, (+4/+3) may not lie in the gap at all, given the error of the correction for the cell's size. That near the conduction-band bottom, and at so high a charge, (−1/−2) may not lie in the gap at all, given the error of the correction for the cell's size.", "The charge +3 is stable by only 0.07 eV, which is within this method's error, so it may not be stable at all.", "The search can miss holes that are trapped on separate anions, and the hybrid was given a further start for them only where its notes say so, on one choice of atoms. So a state with several holes may lie lower than any here, by some tenths of an eV or more, which would move or add levels on the valence band's side.", "At a charge of +3 and +4 it has pushed one Mg so far that it may have taken that atom's site, and left that atom as the interstitial. The two may then cost less apart."]}, "run_times": ["HSE06 single point, with a search for lower states, in our DFT code, 2 runs (48 to 49 atoms): 548 to 1,014 s each on 8 vCPUs (Intel Xeon).", "HSE06 relaxation, with a search for lower states, in our DFT code, 10 runs (48 to 49 atoms): 236 to 1,589 s each on 8 vCPUs (AMD EPYC, Intel Xeon).", "HSE06 band edges of the host in our DFT code, 2 runs (8 atoms): 11 s each on 16 vCPUs (AMD EPYC).", "HSE06 relaxation of the host's own cell in our DFT code (8 atoms): 14 s on 8 vCPUs (AMD EPYC).", "DD-RSH-CAM single point, with a search for lower states, in our DFT code, 2 runs (48 to 49 atoms): 411 to 450 s each on 8 vCPUs (AMD EPYC, Intel Xeon).", "DD-RSH-CAM relaxation, with a search for lower states, in our DFT code, 10 runs (48 to 49 atoms): 260 to 1,279 s each on 8 vCPUs (AMD EPYC, Intel Xeon).", "DD-RSH-CAM band edges of the host in our DFT code, 2 runs (8 atoms): 29 to 48 s each on 16 vCPUs (Intel Xeon).", "DD-RSH-CAM relaxation of the host's own cell in our DFT code (8 atoms): 32 s on 8 vCPUs (Intel Xeon).", "HSE06 single point of a reference in our DFT code (4 atoms): 16 s on 8 vCPUs (AMD EPYC).", "r²SCAN single point, with a search for lower states, in our DFT code, 5 runs (48 to 49 atoms): 51 to 97 s each on 8 vCPUs (AMD EPYC, Intel Xeon).", "r²SCAN single point of a reference in our DFT code (4 atoms): 5 s on 8 vCPUs (AMD EPYC).", "G₀W₀ of the host in our DFT code (8 atoms): 21 s on 16 vCPUs (Intel Xeon).", "G₀W₀ of a doped supercell in our DFT code (49 atoms): 73 s on 16 vCPUs (AMD EPYC)."]}